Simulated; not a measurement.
{"formula": "NaAg2Bi3Se6", "space_group": "C2/m", "property": "orbital make-up of the electronic states", "method": {"name": "r²SCAN+rVV10, with Löwdin's projections of the states", "program": "our DFT code", "known_error": "In our tests on 61 crystals, our DFT code and VASP agreed within 0.05 eV on a centre and 1 point on a share nine times in ten, but another choice of orbitals often changes a share by 10 to 60% of itself, and typically moves a centre by 0.1 eV, or by 0.3 for an early metal's d and 0.7 for a metal's p."}, "notes": ["Our DFT code projects the states on free atoms' orbitals, made orthogonal by Löwdin's method, and our own script averages over energy, so counts and shares are approximate.", "A shell's centre is the mean energy of the middle 80% of its filled states, over all its element's atoms, and its marks are the means around their 10% and 90% points. Its count includes its share of the bonds, so a formally empty shell has one too.", "Energies are from the valence-band top, and states are counted down to −12 eV, or −17 for Bi 6s, Bi 6p and Se 4p. A shell may have gaps between its marks, so its centre is a mean and needn't be a level. Weight in a distant band can pull a mark far out, and the centre too.", "The shares of the highest filled and the lowest empty state are means over any states that are degenerate with them. Those within 0.3 eV can differ, since a flatter band nearby can outweigh that state.", "The rest of the states lies in shells that aren't named, such as most elements' outer s, or in no orbital, as between the atoms. Most metals' empty p shells aren't projected on, so their neighbours' counts and shares take in part of that weight.", "These states are calculated without spin–orbit coupling, which would split Bi 6p and Se 4p, and could mix or swap the make-up of the band edges.", "The remaining notes are on the crystal's structure and ground state.", "r²SCAN+rVV10 puts Cu's and Ag's filled d levels too high, so such a compound's gap is typically 0.6 to 1.1 eV too narrow, and can close.", "With spin–orbit coupling a gap in r²SCAN+rVV10 is usually too narrow, so it needn't be nearer the real one than the gap without."], "structure": {"cell": {"a": 17.944, "b": 4.154, "c": 8.227, "beta": 102.48}, "sites": [["Na", "2a", 0, 0, 0], ["Ag", "4i", 0.3343, 0, 0.6687], ["Bi", "2c", 0, 0, 0.5], ["Bi", "4i", 0.3332, 0, 0.1687], ["Se", "4i", 0.1677, 0, 0.0902], ["Se", "4i", 0.1699, 0, 0.5768], ["Se", "4i", 0.4971, 0, 0.7478]], "relaxed_in": "r²SCAN+rVV10", "starting_structure": "a calculated one from the Alexandria database"}, "values": {"filled_shells": {"Ag 4d": {"electrons_per_atom": 9.9, "centre_eV": -3.48, "lower_mark_eV": -4.4, "upper_mark_eV": -2.0}, "Bi 6s": {"electrons_per_atom": 2.0, "centre_eV": -10.53, "lower_mark_eV": -13.8, "upper_mark_eV": -3.9}, "Bi 6p": {"electrons_per_atom": 2.3, "centre_eV": null, "lower_mark_eV": null, "upper_mark_eV": -1.7}, "Se 4p": {"electrons_per_atom": 4.7, "centre_eV": -2.69, "lower_mark_eV": -5.0, "upper_mark_eV": -0.8}}, "shares_within_0.3_eV_of_the_valence_band_top_percent": {"Se 4p": 73, "Ag 4d": 14, "Bi 6s": 8, "Bi 6p": 2, "the rest": 2}, "shares_within_0.3_eV_of_the_conduction_band_bottom_percent": {"Bi 6p": 60, "Se 4p": 9, "the rest": 30}, "shares_of_the_highest_filled_state_percent": {"Se 4p": 73, "Ag 4d": 15, "Bi 6s": 9, "Bi 6p": 1, "the rest": 2}, "shares_of_the_lowest_empty_state_percent": {"Bi 6p": 66, "Se 4p": 1, "the rest": 32}}, "ground_state": {"method": "r²SCAN+rVV10", "program": "our DFT code", "energy_above_hull_meV_per_atom": 7, "magnetic_order": "none"}, "notes_on_the_results": {"notes": ["Part of Bi 6p lies far down, among the s bands, which pull its lower mark down to −11.0 eV, and can pull its centre too, which comes out at −4.21 eV, so neither is given as a value."]}, "run_times": {"this_property": ["Our DFT code, r²SCAN+rVV10 single point with density of states (12 atoms, 196 k-points, 1,372-point k-mesh for the density of states): 36 s on 16 vCPUs (AMD EPYC)."]}}